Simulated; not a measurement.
{"step": "Rh(C2H4)2(Cp)* → Rh(cyclo[CCHCHCHCH])(C2H4)2* + H*", "covered_by": "H*, 20 in the cell, or 12.7 a nm²", "abbreviations": {"Cp": "cyclopentadienyl, C5H5"}, "face": "Rh(111)", "about": "Part of a network of reactions for the thermal atomic layer deposition of Rh on itself. The slab was cut from the crystal at rev-vdW-DF2's lattice (a = 3.811 Å), and is 6.6 Å thick, with its lowest 50% of atoms held. In rev-vdW-DF2's tests of this slab with Cl, CO and an adatom, a finer k-mesh than the energies' moved an energy of adsorption by up to 0.01 eV (0.6%), a wider cell (where the site was the same) by 0.04 eV (2.1%), and more held layers by 0.06 eV (3.0%), where the percentages are of those energies' mean size. The clean slab has no moment in rev-vdW-DF2, but r²SCAN+rVV10 has a magnetic state that is 3 meV an atom lower, which isn't used.", "method": "Plane-wave PAW DFT in our DFT code. rev-vdW-DF2 made the structures and vibrations, from starts that learned potentials proposed, and r²SCAN+rVV10, optB88-vdW and RPBE are single points on those structures. optB88-vdW is close kin to rev-vdW-DF2, so their agreement shows little. RPBE has no dispersion, so it binds large fragments too weakly, to the slab and to each other. A star marks what is adsorbed. Energies are electronic, with no zero-point energy unless they say so. PET-MAD ran with D3 dispersion. The slab is Rh100, with its lowest 50 atoms held, in a cell of 1.57 nm² by 25 Å, with a dipole correction. Its k-mesh is 2×2 shifted for structures and 3×3 for energies, which are extrapolated from a Gaussian smearing of 0.2 eV. Each energy had a search for lower electronic states. rev-vdW-DF2's also tested for a magnet, and the other methods have spin only where it found one. In a bond or a structure the slab's atoms are marked (s) and the layer's (l), and z is from the slab's highest atom under the layer alone. Atoms count as bonded within 1.22 times the sum of their covalent radii plus 0.1 Å, and hollows of different stacking aren't told apart. Wavenumbers are with the slab held still, so by the reduced mass the stretch of a bond to one of its atoms is too low, by up to about half where that atom is much the lighter. The layer is held still too, so the stretch of a heavy atom's bond to one of its light atoms can be several times too low. The layer's copies are spectators, and whatever the equation names is added to them. Every structure has that same count, which stay whole on the slab but are arranged anew, and its energy is taken against the layer alone, as its own search arranged it, which needn't be the lowest way. What is added can squeeze the spectators into the rest of a small cell, which can cost more than on a wide face at this coverage. Only a metal atom that is added, bare or in a complex, may bond to spectators, and not if one of its ligands is their like. Any other bond to one counts as another species, and so as another step. Whether such a layer would form, or last at a process's temperature, isn't tested here. Each reactant and product is at its lowest found, in a cell of its own with the whole layer. But Rh(C2H4)2(Cp)* was sought by landing the free molecule, so a lower form may lie behind a barrier. A path may pass through such a form, and the values still count from the given one.", "the_layer_alone_in_rev-vdW-DF2": {"copies_by_their_bonds": {"H to 3 Rh": 20}}, "search": "The learned potential PET-MAD began 18 scans and 40 guesses with the bonds half made, tried tops in 64 further arrangements of the spectators, and refined the lowest. DFT tried 3 of its lowest paths, and a lower one may exist. Moves between sites, of the spectators too, are taken to be faster than the step.", "known_errors": ["Against 15 barriers of small molecules on Ru, Rh, Ir and NiAl, derived from measurements (three are those of functionals that match molecular beams, one of them RPBE), the mean absolute error was 0.41 eV (46% of the mean size) in rev-vdW-DF2, 0.50 (55%) in r²SCAN+rVV10, 0.35 (39%) in optB88-vdW and 0.16 (18%) in RPBE. On average rev-vdW-DF2 put the 7 from the gas 0.56 eV (77%) too low, the 5 splittings on the surface 0.29 eV (31%) too low and the 3 recombinations 0.28 eV (22%) too high. In rev-vdW-DF2, 29 differences between them of over 0.2 eV (0.87 on average) were 58% off, and 86% had the right sign. So rev-vdW-DF2 missed our pass mark (0.2 eV and 25%, with differences under 50% off and 85% right in sign). RPBE met it. Trends between faces are barely tested. No measured case had a halogen, a precursor or a large ligand, or was on Mo or a silicide.", "In all 26 whole reactions that were checked against tabulated enthalpies (of metal halides, carbonyls and RuO₄), all four methods put the way from the gaseous precursor to the film too far uphill, by a mean 1.6 to 1.9 eV a molecule (47% to 57% of the mean size). Their spread doesn't show this error, and how it's shared among the steps is unknown.", "That check is of clean faces. Among spectators only two values were checked, water's binding among O on Ru and CO's barrier to burning among O on Rh (with 0.44 of a layer, against the measured 0.5), and the mean absolute error was 0.18 eV (20% of the mean size) in rev-vdW-DF2, 0.33 (37%) in r²SCAN+rVV10, 0.18 (21%) in optB88-vdW and 0.27 (30%) in RPBE. These are too few for a pass.", "A lower arrangement may exist. A fragment that is no step's reactant has seldom had such a start.", "Of 161 random states and tops on covered faces, a search twice as long from another seed found one lower by over 0.1 eV for 29 (18%), by 1.12 eV at most, and only a higher one for 25. It found one for 1 of the 2 that had none.", "In 14 random cases with no spin in the narrower cells, VASP's r²SCAN+rVV10 gave the saddles' heights over their two ends within 0.008 eV of this program's on average (1.0% of their mean size), and 0.04 eV at worst."], "outcome": "The top is a saddle that was converged on DFT's forces, with a negative curvature along its mode. DFT relaxations from its two sides gave the structures before and after it. Those could stop at 0.05 eV/Å, so either may be a shelf and no true minimum.", "top_above_the_reactants_eV": {"covered": {"rev-vdW-DF2": 0.42, "r²SCAN+rVV10": 0.47, "optB88-vdW": 0.39, "RPBE": 0.34, "range": "0.13 eV, 32% of their mean size (0.08 eV without RPBE)"}, "clean": {"rev-vdW-DF2": 0.59, "r²SCAN+rVV10": 0.61, "optB88-vdW": 0.6, "RPBE": 0.58}}, "top_above_the_free_molecule_eV": {"covered": {"rev-vdW-DF2": -0.65, "r²SCAN+rVV10": -0.95, "optB88-vdW": -0.71, "RPBE": 0.96, "range": "1.91 eV, 234% of their mean size (0.30 eV without RPBE)", "signs": "differ, but only by RPBE's"}, "clean": {"rev-vdW-DF2": -0.82, "r²SCAN+rVV10": -1.17, "optB88-vdW": -0.78, "RPBE": 0.84}}, "rise_of_the_top_from_the_clean_face_eV": {"rev-vdW-DF2": 0.17, "r²SCAN+rVV10": 0.21, "optB88-vdW": 0.07, "RPBE": 0.12, "range": "0.14 eV, 98% of their mean size (0.14 eV without RPBE)", "signs": "agree"}, "rates": {"about": "By transition-state theory, at kT/h over the highest in free energy of the top and the two sides, with no tunnelling, diffusion or count of equivalent paths. Where two fragments meet, a constant is per site, and is to be multiplied by both coverages. The adsorbate's atoms vibrate harmonically on a rigid slab, with imaginary modes and those under 50 cm⁻¹ raised to that, which understates the entropy of what is loosely bound. They leave out the layer's own vibrations and the entropy of its arrangements. The products apart have no energy here, so no rise to them is counted.", "°C": [200, 300, 400], "forward": {"rev-vdW-DF2_zero_point_change_to_the_top_eV": -0.14, "rev-vdW-DF2_prefactor_over_the_top_at_300_°C_per_s": "1.7e+12", "log10_rate_constant_per_s": {"rev-vdW-DF2": [9.3, 9.8, 10.2], "r²SCAN+rVV10": [8.7, 9.4, 9.8], "optB88-vdW": [9.5, 10.0, 10.4], "RPBE": [10.1, 10.5, 10.8], "range": [1.4, 1.1, 1.0], "range_without_RPBE": [0.8, 0.6, 0.6]}}, "from_the_gas": {"about": "Of an ideal gas that is trapped at every collision, and then either leaves or takes this step, on 15 sites a nm². It assumes a free way to where the path begins, which may be a ready hole in the layer, so the real chance may be orders of magnitude lower.", "collisions_per_site_and_s_at_10_Pa": [5400.0, 4900.0, 4500.0], "log10_chance_per_collision_if_the_way_in_is_free": {"rev-vdW-DF2": [0.0, 0.0, 0.0], "r²SCAN+rVV10": [0.0, 0.0, 0.0], "optB88-vdW": [0.0, 0.0, 0.0], "RPBE": [-13.9, -12.3, -11.0], "range": [13.9, 12.3, 11.0], "range_without_RPBE": [0.0, 0.0, 0.0]}}}, "in_rev-vdW-DF2": {"apart": {"Rh(C2H4)2(Cp)*": "C to 1 Rh (×3)", "H*": "H to 3 Rh"}, "along_the_path": {"before": {"eV_against_the_top_on_the_structures_mesh": -0.18, "parting_C16–H17_Å": 1.16, "bonded": "C to 1 Rh"}, "top": {"eV_against_the_top_on_the_structures_mesh": 0.0, "parting_C16–H17_Å": 1.56, "bonded": "C to 1 Rh; H to 2 Rh"}, "after": {"eV_against_the_top_on_the_structures_mesh": -0.48, "parting_C16–H17_Å": 2.87, "bonded": "C to 2 Rh; H to 3 Rh"}}, "at_the_top": {"bonds_to_the_slab_Å": {"C16–Rh(s)": [2.04], "H17–Rh(s)": [1.84, 1.88]}, "own_bonds_Å": {"Rh1–C2": 2.16, "Rh1–C5": 2.15, "C2–C5": 1.41, "Rh1–C8": 2.16, "Rh1–C11": 2.15, "C8–C11": 1.41, "Rh1–C14": 2.21, "Rh1–C16": 2.31, "C14–C16": 1.45, "Rh1–C18": 2.22, "C16–C18": 1.45, "Rh1–C20": 2.27, "C18–C20": 1.44, "Rh1–C22": 2.28, "C14–C22": 1.43, "C20–C22": 1.42}, "bader_charge_e": 0.16, "bader_charges_e": {"Rh1": 0.52, "C2": -0.09, "C5": -0.1, "C8": -0.1, "C11": -0.09, "C14": -0.1, "C16": -0.17, "C18": -0.11, "C20": -0.07, "C22": -0.07}, "work_function_eV": {"the_layer_alone": 5.44, "with_it": 4.38}, "wavenumbers_cm-1": "633i 34 36 44 76 79 116 138 154 191 200 205 232 311 335 369 377 390 461 489 497 561 565 683 696 754 783 800 802 803 828 836 865 890 899 905 929 943 951 961 998 1010 1045 1105 1154 1180 1184 1208 1215 1265 1310 1364 1400 1418 1424 1484 1494 3015 3023 3027 3031 3091 3093 3096 3114 3116 3118 3136 3149", "to_the_nearest_spectators_Å": ["H6–H(l) 2.24", "H6–H(l) 2.45", "H10–H(l) 2.55"], "structure_Å": "Rh1 0.00 0.00 3.72; C2 1.00 -1.52 4.88; H3 0.32 -2.37 4.99; H4 1.38 -1.12 5.82; C5 1.69 -1.33 3.67; H6 1.57 -2.05 2.85; H7 2.63 -0.77 3.65; C8 1.37 1.65 3.48; H9 0.87 2.45 2.93; H10 2.31 1.32 3.04; C11 1.11 1.46 4.85; H12 1.86 0.98 5.49; H13 0.41 2.11 5.38; C14 -1.78 1.08 2.98; H15 -1.74 2.13 2.67; C16 -1.64 -0.05 2.09; H17 -0.27 -0.02 1.33; C18 -1.69 -1.22 2.95; H19 -1.57 -2.25 2.61; C20 -2.05 -0.80 4.27; H21 -2.23 -1.46 5.12; C22 -2.12 0.62 4.29; H23 -2.36 1.24 5.15; Rh(s) -1.60 0.00 0.05; Rh(s) 1.06 0.02 0.00; H(l) 1.07 -3.10 0.94; H(l) 2.44 -0.76 0.96; H(l) 3.77 1.55 0.96"}}, "notes": ["In RPBE the reactant lies above the free molecule at this structure, so barriers and rates from that state mean little there."], "doubts": ["The barrier to getting through the layer from the gas has no estimate here, and may be what limits this step."], "run_times": ["a search for a fragment's layers with the learned potential PET-MAD (137 atoms): 1,607 s on 16 vCPUs (AMD EPYC).", "anneals by molecular dynamics, and relaxations with a learned potential, and not DFT (120 atoms): 125 s on one shared H100.", "relaxations with a learned potential, and not DFT (120 atoms): 1 s on one shared H100.", "rev-vdW-DF2 relaxation of a slab in our DFT code, 4 runs (120 atoms): 61 to 103 s each on 16 vCPUs (AMD EPYC).", "rev-vdW-DF2 single point on a slab in our DFT code, with a search for lower electronic states, 4 runs (120 to 143 atoms): 41 to 3,516 s each on 16 vCPUs (AMD EPYC, Intel Xeon).", "a search for a fragment's poses with the learned potential PET-MAD (123 atoms): 1,338 s on 16 vCPUs (AMD EPYC).", "a search for a step's saddles with the learned potential PET-MAD, 2 runs (123 to 143 atoms): 2,639 to 3,073 s each on 16 vCPUs (AMD EPYC, Intel Xeon).", "a search for a fragment's poses among spectators with the learned potential PET-MAD (143 atoms): 1,016 s on 16 vCPUs (Intel Xeon).", "rev-vdW-DF2 search for a saddle and its ends in our DFT code, with the learned potential PET-MAD choosing the steps (143 atoms): 4,763 s on 16 vCPUs (Intel Xeon).", "r²SCAN+rVV10 single point on a slab in our DFT code, with a search for lower electronic states, 2 runs (120 to 143 atoms): 307 to 665 s each on 16 vCPUs (AMD EPYC).", "optB88-vdW single point on a slab in our DFT code, with a search for lower electronic states, 2 runs (120 to 143 atoms): 83 to 164 s each on 16 vCPUs (AMD EPYC, Intel Xeon).", "RPBE single point on a slab in our DFT code, with a search for lower electronic states, 2 runs (120 to 143 atoms): 66 to 110 s each on 16 vCPUs (AMD EPYC).", "rev-vdW-DF2 force constants of an adsorbate by finite differences in our DFT code, 4 runs (143 atoms): 1,825 to 4,511 s each on 16 vCPUs (Intel Xeon)."]}